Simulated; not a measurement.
{"formula": "SiO2", "space_group": "I-42d", "property": "refractive index and optical absorption", "method": {"name": "r²SCAN by independent particles, moved to HSE06's gap, without excitons, local fields, phonons or spin–orbit coupling", "program": "dft", "known_error": "In our tests on 54 crystals with direct gaps over 1.2 eV, it missed the refractive index measured below the gap by 3% on average, while Abbe numbers were about a quarter too high, and absorption near the edge was often only half the measured."}, "notes": ["The onsets share the error of HSE06's gap. In our tests on 19 crystals other than halides to which it gave over 6 eV, HSE06 missed the measured gap, mostly an edge of absorption, by 0.65 eV on average, and was usually too narrow.", "The remaining notes are on the crystal's structure and ground state.", "A real form can lie above another if it is made at high pressure or temperature. DFT can also misrank two forms, as r²SCAN puts rutile above anatase, and hcp Co above bcc.", "The gap in r²SCAN is typically 20 to 30% too narrow, by our tests."], "caution": "The crystal's structure or ground state is in some doubt; see the notes after the results.", "structure": {"cell": {"a": 4.949, "c": 7.313}, "sites": [["Si", "4a", 0, 0, 0], ["O", "8d", 0.0977, 0.25, 0.125]], "relaxed_in": "r²SCAN", "starting_structure": "a calculated one from the Materials Project"}, "values": {"refractive_index_at_long_wavelengths": 1.45, "electronic_permittivity": 2.11, "refractive_index_at_589_nm": 1.46, "birefringence_at_long_wavelengths": 0.005, "birefringence_at_589_nm": 0.005, "abbe_number": 91, "onset_of_direct_absorption_at_1_per_μm_eV": 9.23, "onset_above_band_gap_eV": 1.51, "onset_of_direct_absorption_at_10_per_μm_eV": 9.57, "direct_absorption_at_589_nm_per_μm": 0, "efficiency_of_an_ideal_solar_cell_0.5_μm_thick_by_direct_absorption_percent": 0.0}, "measured": ["Measured on SiO2 (amorphous): electronic permittivity 2.098 (extrapolated from visible refractive index, refractive index dispersion).", "Measured on SiO2 (amorphous): electronic permittivity 2.25.", "Measured on SiO2 (amorphous): electronic permittivity 2.13 (293 K, square of refractive index).", "Measured on SiO2 (amorphous): refractive index 1.458 (fibre core).", "Measured on SiO2 (amorphous, fused quartz): refractive index 1.46 (visible).", "Measured on SiO2 (quartz (amethyst), P3121): size of the birefringence 0.009 (single crystal).", "Measured on SiO2 (quartz, P3121): size of the birefringence 0.009 (amethyst quartz).", "Measured on SiO2 (quartz, P3121): size of the birefringence 0.009 (approximate value)."], "ground_state": {"method": "r²SCAN", "program": "dft", "energy_above_hull_meV_per_atom": 6, "magnetic_order": "none"}, "notes_on_the_results": {"notes": ["Every transition is moved up by 1.16 eV, which makes the least direct gap 7.71 eV, as in HSE06. That is also its band gap.", "The transition across r²SCAN's least direct gap, at Γ, is weak: its Kane energy 2|p|²/m is 0.01 eV, as a mean over polarisations (0.02 across c and 0.00 along c). That is summed over the 2 transitions within about 0.03 eV of the lowest. The first transition at that point whose mean Kane energy is 1 eV or more lies 1.59 eV higher.", "Direct absorption that is under 1 per μm, but can still matter in a thick piece, begins at the least direct gap of 7.71 eV.", "The polarisations' onsets lie close together: their spread, from where one reaches 1 per μm to where all do, is 0.01 eV.", "Up to 15 eV, the mean ε₂, smoothed, has peaks of 2.8 at 11.8 eV, 2.7 at 12.6 eV, 2.6 at 13.2 eV and 2.6 at 13.7 eV.", "The remaining notes are on the crystal's structure and ground state.", "The crystal lies 6 meV per atom above another structure of this formula, a measured one (COD 9005017) in space group P3_221."]}, "run_times": {"this_property": ["HSE06 single point (6 atoms, 75 k-points): 4 s on 16 vCPUs (AMD EPYC).", "r²SCAN single point with independent-particle optics, 2 runs (6 atoms, 200 k-points): 3 s (1 k-point for the optics, 15 empty bands) and 13 s (23 empty bands) on 4 vCPUs (AMD EPYC).", "Together these used 2.1 vCPU-minutes."]}}